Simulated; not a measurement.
{"formula": "BaPaTaS6", "space_group": "P-31c", "property": "refractive index and optical absorption", "method": {"name": "r²SCAN+rVV10 by independent particles, moved to HSE06's gap, without excitons, local fields, phonons or spin–orbit coupling", "program": "dft", "known_error": "In our tests on 54 crystals with direct gaps over 1.2 eV, it missed the refractive index measured below the gap by 3% on average, while Abbe numbers were about a quarter too high, and absorption near the edge was often only half the measured."}, "notes": ["If p, d or f levels of Pa form a band edge, spin–orbit coupling mixes them, which can brighten a weak or forbidden transition, though not one that parity forbids. r²SCAN+rVV10 misplaces the f levels of Pa, so the transitions from or to them are unreliable.", "The onsets share the error of HSE06's gap. In our three tests on gaps that end in an empty f level, HSE06 without spin–orbit coupling lay 0 to 1.1 eV above the measured optical gap.", "Coordinates of k are in the reciprocal axes of the conventional cell.", "The remaining notes are on the crystal's structure and ground state.", "Few compounds of Pa have been made, so a missing competing phase is likelier than usual.", "The gap in r²SCAN+rVV10 is typically 20 to 30% too narrow, by our tests."], "caution": "Some of these results are doubtful; see the notes after them.", "structure": {"cell": {"a": 6.66, "c": 13.103}, "sites": [["Ba", "2b", 0, 0, 0], ["Pa", "2c", "1/3", "2/3", 0.25], ["Ta", "2d", "2/3", "1/3", 0.25], ["S", "12i", 0.0205, 0.3956, 0.6381]], "relaxed_in": "r²SCAN+rVV10", "starting_structure": "a calculated one from the Alexandria database"}, "values": {"refractive_index_at_long_wavelengths": 2.58, "electronic_permittivity": 6.66, "refractive_index_at_589_nm": 2.93, "refractive_index_at_589_nm_by_polarisation": {"across c": 3.02, "along c": 2.73}, "birefringence_at_long_wavelengths": 0.191, "birefringence_at_589_nm": 0.296, "abbe_number": null, "onset_of_direct_absorption_at_1_per_μm_eV": 2.51, "onset_above_band_gap_eV": 0.07, "onset_of_direct_absorption_at_10_per_μm_eV": 2.82, "direct_absorption_at_589_nm_per_μm": 0, "efficiency_of_an_ideal_solar_cell_0.5_μm_thick_by_direct_absorption_percent": 11.7}, "ground_state": {"method": "r²SCAN+rVV10", "program": "dft", "energy_above_hull_meV_per_atom": 52, "magnetic_order": "none"}, "notes_on_the_results": {"notes": ["Every transition is moved up by 0.63 eV, which makes the least direct gap 2.51 eV, as in HSE06. The band gap in HSE06 is 2.44 eV, and without phonons nothing is absorbed between the two.", "The transition across r²SCAN+rVV10's least direct gap, at a point near k = (0.6, −0.22, 0.21), is weak: its Kane energy 2|p|²/m is 0.13 eV, as a mean over polarisations (0.03 across c and 0.32 along c). That is summed over the 2 transitions within about 0.03 eV of the lowest. The first transition at that point whose mean Kane energy is 1 eV or more lies 0.98 eV higher.", "The polarisations' onsets lie close together: their spread, from where one reaches 1 per μm to where all do, is 0.05 eV.", "Up to 10 eV, the mean ε₂, smoothed by 0.1 eV, has peaks of 10 at 3.3 eV, 5.7 at 6.3 eV and 5.8 at 8.1 eV.", "The mean index rises by 0.5744 from 656 to 486 nm, for an Abbe number of 3.4, which doesn't count, since the crystal absorbs at or near those wavelengths.", "Sunlight (AM1.5G) offers 6.9 mA/cm² above the band gap of 2.44 eV, of which a film 500 nm thick on a mirror, with no reflection at its front, absorbs 5.9 by direct transitions. With only the radiative loss of a perfect absorber with that gap, a film's efficiency would be 11.7%.", "Spin–orbit coupling, which is left out, narrows the least direct gap by 0.08 eV, and may move the onsets by as much."]}, "run_times": {"this_property": ["HSE06 single point with band energies (18 atoms, 32 k-points, bands at 3 k-points): 84 s on 16 vCPUs (AMD EPYC).", "r²SCAN+rVV10 single point with independent-particle optics (18 atoms, 48 k-points, 206 bands, k·p interpolation between the k-points): 2.4 min on 4 vCPUs (Intel Xeon).", "r²SCAN+rVV10 single point with independent-particle optics (18 atoms, 48 k-points, 1 k-point for the optics, 77 empty bands): 89 s on 4 vCPUs (Intel Xeon).", "Together these used 38 vCPU-minutes."]}}